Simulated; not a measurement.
{"formula": "NbNiAl", "space_group": "Amm2", "property": "orbital make-up of the electronic states", "method": {"name": "r²SCAN, with Löwdin's projections of the states", "program": "our DFT code", "known_error": "In our tests on 61 crystals, our DFT code and VASP agreed within 0.05 eV on a centre and 1 point on a share nine times in ten, but another choice of orbitals often changes a share by 10 to 60% of itself, and typically moves a centre by 0.1 eV, or by 0.3 for an early metal's d and 0.7 for a metal's p."}, "notes": ["Our DFT code projects the states on free atoms' orbitals, made orthogonal by Löwdin's method, and our own script averages over energy, so counts and shares are approximate.", "A shell's centre is the mean energy of the middle 80% of its filled states, over all its element's atoms, and its marks are the means around their 10% and 90% points. Its count includes its share of the bonds, so a formally empty shell has one too.", "Energies are from the Fermi level, and states are counted down to −12 eV, or −17 for Nb 4d and Al 3p. A shell may have gaps between its marks, so its centre is a mean and needn't be a level. Weight in a distant band can pull a mark far out, and the centre too.", "Densities of states are of both spins, and are converged to about 5%, except beside narrow peaks and in dips. Those at the Fermi level are averaged over about 0.1 eV, so beside a steep edge they take in its tail.", "The rest of the states lies in shells that aren't named, such as most elements' outer s, or in no orbital, as between the atoms. Most metals' empty p shells aren't projected on, so their neighbours' counts and shares take in part of that weight."], "caution": "The crystal's structure or ground state is in some doubt; see the notes after the results.", "structure": {"cell": {"a": 7.988, "b": 5.02, "c": 8.422}, "sites": [["Nb", "4c", 0.1769, 0, 0], ["Nb", "4c", 0.3038, 0, 0.3271], ["Ni", "2a", 0, 0, 0.4923], ["Ni", "2b", 0.5, 0, 0.822], ["Ni", "4d", 0, 0.2408, 0.2487], ["Al", "4c", 0.2376, 0, 0.6697], ["Al", "4e", 0.5, 0.2426, 0.068]], "relaxed_in": "r²SCAN", "starting_structure": "a calculated one from the Materials Project"}, "values": {"filled_shells": {"Nb 4d": {"electrons_per_atom": 4.3, "centre_eV": -2.01, "lower_mark_eV": -4.8, "upper_mark_eV": -0.3}, "Ni 3d": {"electrons_per_atom": 8.8, "centre_eV": -2.32, "lower_mark_eV": -3.7, "upper_mark_eV": -0.9}, "Al 3p": {"electrons_per_atom": 2.4, "centre_eV": -3.45, "lower_mark_eV": -7.0, "upper_mark_eV": -0.8}}, "states_at_the_fermi_level_per_eV_per_atom": 0.76, "mean_states_per_eV_per_atom_in_ranges_from_the_fermi_level": {"−1.5 to 0 eV": 1.04, "−0.3 to 0 eV": 0.81, "0 to 0.3 eV": 0.67, "0 to 1.5 eV": 0.53}, "shares_at_the_fermi_level_percent": {"Nb 4d": 53, "Ni 3d": 31, "Al 3p": 9, "the rest": 8}, "states_at_the_fermi_level_per_eV_per_atom_of_its_element": {"Nb 4d": 1.19, "Ni 3d": 0.71, "Al 3p": 0.2}}, "ground_state": {"method": "r²SCAN", "program": "our DFT code", "energy_above_hull_meV_per_atom": 32, "magnetic_order": "ferromagnetic", "kind_of_order_is_decided_in_this_method": false}, "notes_on_the_results": {"notes": ["Within 1.5 eV of the Fermi level the density of states, per eV and atom and averaged over about 0.1 eV, is highest (1.42) at −1.15 eV. Within 1.5 eV of the Fermi level it is lowest (0.35) at +1.05 eV.", "The remaining notes are on the crystal's structure and ground state.", "The crystal lies 32 meV per atom above another structure of this formula, one from Alexandria in space group Imma.", "The magnetic order is undecided, since the lowest states are too close to rank with confidence. DFT often gives a metal weak moments that the real one lacks, so this one's may not be real."]}, "run_times": {"this_property": ["Our DFT code, r²SCAN single point with density of states (12 atoms, 320 k-points, 2,025-point k-mesh for the density of states, spin-polarised): 2.2 min on 16 vCPUs (AMD EPYC)."]}}